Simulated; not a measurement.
{"property": "migration barrier of a dopant or an impurity", "host": "Ge", "host_structure": "diamond-cubic", "guest": "Co", "defect": "interstitial Co", "charge": 1, "unpaired_electrons": 2, "choice_of_charge": "A rough first look in r²SCAN tried the charges +2, +1 and 0, and set aside +2, for which it had no lowest form that held its carriers. This one was taken as the lowest of the rest over part of the gap. It needn't be the stable one at a given Fermi level.", "definition": "The highest point of the lowest path that was found on which the guest can travel without end in at least one direction, counted from the defect's lowest form (a form is a relaxed local minimum), at a fixed charge and spin. As for diffusion in equilibrium, the path needn't pass through that form, though a guest that starts there has to get out of it first. The guest may take a host atom's site while that atom stays beside it (within 3.3 Å for the lowest form, unless the path has a lower one, and about 4.7 Å on the way, or 0.3 Å more in the larger cell). It leaves out the energy to form the defect, and any trapping at others.", "method": "Plane-wave PAW DFT in our DFT code, on the host's r²SCAN lattice, with the supercell fixed and all atoms free. Forms were relaxed from many starts and joined by climbing-image elastic bands, in r²SCAN at 420 eV, in 64 sites with 2×2×2 k-points. The search then went on from its low forms and hops in 216 sites with one mean-value k-point. In all it took 69 relaxations and 22 bands in r²SCAN. r²SCAN's barrier is from single points on the deciding structures, at 520 eV with 2×2×2 k-points. HSE06's adds to each of those the change from r²SCAN to HSE06 in the 64-site cell, where both relaxed the forms and the bands. HSE06 had no search of its own. The number of unpaired electrons was held, and a path on which it changes could be lower. A charged cell has a uniform background, and no correction, which would nearly cancel in a barrier. There is no zero-point, thermal, spin–orbit or added dispersion term.", "known_errors": "Against measured barriers of interstitials, r²SCAN missed 13 in covalent semiconductors, mostly silicon, by 0.11 eV on average (at worst 0.75 too low); 5 of H, Li and He in TiO₂, SnO₂ and In₂O₃ by 0.42 eV on average (at worst 1.15 too low); and 10 loosely measured ones, most in nitrides, by 0.43 eV on average (at worst 1.15 too low). HSE06 did about as well. None was of a halogen or in HfO₂, ZrO₂ or Al₂O₃, and a measured barrier can include trapping or be along a harder direction. The search can miss a lower form or path. A second one, with other random starts and twice the effort, moved 3 of 97 barriers by over 0.1 eV. VASP, on the same structures, came within 0.02 eV of 18 r²SCAN barriers of closed-shell defects in hosts with a gap, on average, and 0.11 at worst.", "doubts": ["Some of these results are doubtful; see the notes after them."], "migration_barrier_eV": {"r2SCAN": 0.35, "HSE06": 0.45}, "r2SCAN_barrier_is_for_travel": "in all three dimensions", "directions": {"about": "These are r²SCAN's as relaxed, and those by extent count from form A. Directions and planes are in the conventional cell, and stand for their equivalents, which together may span more dimensions than one path does. All but the lowest had a lighter search, and so are upper bounds.", "r2SCAN_barriers_by_extent_of_travel_eV": {"in all three dimensions": 0.35}}, "path": {"about": "Structures and energies here are r²SCAN's as relaxed, before the final single points, and energies count from form A. A letter stands for all of a form's copies by symmetry, and a hop may be taken either way. Up to five of the lowest forms are listed, with those on the path. Other atoms than those named may lie well off their sites. A hop's end can differ from its form's energy, since with few k-points the copies do, and since nearly alike structures count as one form.", "forms": {"A": {"r2SCAN_energy_eV": 0.0, "is": "Co between the sites. Nearest to the guest are 4 Ge at 2.50 to 2.53 Å and 6 Ge at 2.85 to 2.87 Å."}, "B": {"r2SCAN_energy_eV": 0.12, "is": "Co between the sites. Nearest to the guest are 6 Ge at 2.40 to 2.47 Å."}}, "hops": [{"hop": 1, "between": ["A", "B"], "largest_moves": "Co by 1.2 Å", "r2SCAN_energies_along_it_eV": [0.0, 0.13, 0.35, 0.19, 0.19], "is_the_highest": true, "its_moments_or_occupations_change_on_the_way": true}], "a_sequence_of_hops_that_repeats": [1, 1], "at_the_highest_saddle": "Nearest to the guest are 6 Ge at 2.37 to 2.70 Å."}, "r2SCAN_as_relaxed_by_sites_in_the_supercell_eV": {"64": 0.34, "216": 0.35, "64, for the larger cell's form and saddle": 0.34}, "structures": {"about": "The cells are the host's r²SCAN ones. The atoms are those within 4.5 Å of the guest, in Å from it, as r²SCAN relaxed them. The saddle needn't lie beside the lowest form.", "space_group": "Fd-3m (227)", "conventional_cell_ang": [[5.675, 0.0, 0.0], [0.0, 5.675, 0.0], [0.0, 0.0, 5.675]], "supercell_ang": [[0.0, -17.025, 0.0], [-17.025, 0.0, 0.0], [0.0, 0.0, -17.025]], "lowest_form": ["Co 0.00 0.00 0.00", "Ge -1.45 1.44 -1.44", "Ge 1.47 1.44 1.47", "Ge 1.47 -1.47 -1.44", "Ge -1.44 -1.47 1.47", "Ge 0.01 2.85 0.01", "Ge 0.01 -0.01 -2.85", "Ge -2.85 -0.01 0.01", "Ge 2.87 -0.02 0.01", "Ge 0.01 -0.02 2.87", "Ge 0.01 -2.87 0.01"], "highest_saddle": ["Co 0.00 0.00 0.00", "Ge 1.13 1.87 0.93", "Ge -0.40 0.29 2.36", "Ge -1.94 -1.19 0.89", "Ge 1.00 -1.13 -1.97", "Ge 2.49 0.34 -0.50", "Ge -0.45 -2.61 -0.51", "Ge -1.83 1.68 -1.92", "Ge -0.41 3.15 -0.52", "Ge -3.31 0.28 -0.53", "Ge -0.43 0.29 -3.39", "Ge 1.01 -1.15 3.76", "Ge 3.86 -1.13 0.92", "Ge 1.01 -3.98 0.92", "Ge 2.43 -2.55 2.33"]}, "notes_on_the_results": {"doubts": ["The search reached its limit of time before it had tried every likely hop, so a lower path is likelier than usual."]}, "warnings_in_any_run_including_those_set_aside": {"cutoff_below_recommended": "The cutoff of 420 eV is below the recommended 500 eV.", "changed_orbitals": "An atom's p, d or f electrons moved to other orbitals or atoms between two SCF runs.", "neb_electronic_states": "The barrier may be based on energies from two different electronic states.", "neb_end_point": "The last end point has a residual force of 0.0692 eV/Å, so the barrier from this end point is underestimated."}, "run_times": ["a first look at one charge, with several r²SCAN relaxations side by side, in our DFT code (65 atoms): 1,477 s on 16 vCPUs (AMD EPYC).", "a stretch of the search, which is many r²SCAN relaxations and elastic bands, in our DFT code, 6 runs (65 to 217 atoms): 4,391 to 8,222 s each on 32 vCPUs (AMD EPYC).", "r²SCAN single point, in our DFT code, 4 runs (65 atoms): 46 to 89 s each on 16 vCPUs (AMD EPYC).", "r²SCAN single point, at the higher cutoff and on the finer mesh, in our DFT code, 3 runs (217 atoms): 674 to 940 s each on 32 vCPUs (AMD EPYC).", "relaxations in r²SCAN and then in HSE06, in our DFT code, 2 runs (65 atoms): 1,311 to 1,365 s each on 16 vCPUs (AMD EPYC).", "elastic bands in r²SCAN and then in HSE06, with their ends' relaxations, in our DFT code, 2 runs (65 atoms): 2,369 to 11,541 s each on 32 vCPUs (AMD EPYC, Intel Xeon).", "HSE06 single point, in our DFT code (65 atoms): 786 s on 16 vCPUs (AMD EPYC).", "HSE06 single point, in our DFT code (65 atoms): 751 s on 32 vCPUs (AMD EPYC)."]}